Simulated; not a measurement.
{"formula": "ZrSnSi2O7", "space_group": "C2", "property": "spin–orbit splittings at the band edges", "method": {"name": "r²SCAN with spin–orbit coupling", "program": "dft", "known_error": "In our tests on 11 semiconductors with no atom heavier than tellurium, r²SCAN's split-off energies were typically 5% under the measured ones (in Carrier and Wei, arXiv:cond-mat/0403409), while its gaps are usually too narrow, and its spin splittings have had only one test against measurement (Sakano et al., arXiv:1205.3005)."}, "notes": ["The bands, and so the gap, were made self-consistent with spin–orbit coupling, with no atom moved.", "Coordinates of k are in the reciprocal axes of the conventional cell.", "The remaining notes are on the crystal's structure and ground state.", "The gap in r²SCAN is typically 20 to 30% too narrow, by our tests."], "structure": {"cell": {"a": 7.02, "b": 8.729, "c": 4.664, "beta": 100.35}, "sites": [["Zr", "2a", 0, 0, 0], ["Sn", "2a", 0, 0.3923, 0], ["Si", "4c", 0.2116, 0.6828, 0.4285], ["O", "2b", 0, 0.6304, 0.5], ["O", "4c", 0.1375, 0.1949, 0.2633], ["O", "4c", 0.1836, 0.8407, 0.2375], ["O", "4c", 0.2082, 0.0462, 0.7556]], "relaxed_in": "r²SCAN", "starting_structure": "a calculated one from the Open Quantum Materials Database"}, "values": {"r²SCAN_gap_without_the_coupling_eV": 3.49, "r²SCAN_gap_with_the_coupling_eV": 3.46, "valence_top_at": "zone-boundary point k = (0, 0, 0.5)", "conduction_bottom_at": "zone-boundary point k = (0, 0, 0.5)", "valence_spin_splitting_meV": 0, "valence_spin_splitting_coefficient_α_eV_Å": "under 0.05", "conduction_spin_splitting_meV": 0, "conduction_spin_splitting_coefficient_α_eV_Å": 0.09}, "ground_state": {"method": "r²SCAN", "program": "dft", "energy_above_hull_meV_per_atom": 100, "magnetic_order": "none"}, "notes_on_the_results": {"notes": ["Without the coupling, neither edge is a threefold level that lies clear of the other bands, so no split-off energy is given.", "Spins at the valence edge: the band's two branches lie within 1 meV of each other. Near the zone-boundary point k = (0, 0, 0.5) they have no splitting that is linear in k, or one with a coefficient under 0.05 eV Å. The fit gives about 0.019, which is too small to be resolved here.", "Spins at the conduction edge: the band's two branches lie within 1 meV of each other. Near the zone-boundary point k = (0, 0, 0.5) they part by 2αk, with a linear coefficient α of 0.09 eV Å along [0 1 0], 0.07 along [1 0 −2], and next to nothing at right angles to both. The spins point towards the point or away from it, in a radial pattern, one way where k lies roughly along [1 0 3] and the other way where it lies across that. Their component along any one axis makes up at most 63% of their squared length, with each direction of k weighted by its splitting squared. Rashba's pattern makes up 12% of the spins' squared length, with the same weights."]}, "run_times": {"this_property": ["r²SCAN+SOC single point with band energies (11 atoms, 75 k-points, with a search for the band edges over many further k-points): 19 s on 16 vCPUs (AMD EPYC)."]}}